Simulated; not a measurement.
{"formula": "La2Ir4AuGe3", "space_group": "P-4m2", "property": "relaxed structure and formation energy", "method": {"name": "r²SCAN", "program": "our DFT code", "known_error": "On alloys and other crystals with few anions or none in our tests, it missed measured formation enthalpies by 0.05 eV per atom and volumes by 1.5% on average. Its competing phases and elements may have used any of our builds. Put on one zero, their energies agreed within 0.13 meV per atom in nine of ten, but about one magnetic run in fifty ended in another state."}, "notes": ["A learned potential took the relaxation's first steps, and DFT finished it. No distortion of lower symmetry was looked for, except any that an order of spins or orbitals brings, so the crystal may be unstable against one.", "The values with spin–orbit coupling rest on a further run, with no atom moved. All the others leave it out. In our tests on six compounds, our DFT code and VASP differed by 0.01 eV per atom on average in the coupling's effect on the formation energy.", "The hull is built from a list of measured and predicted phases of these elements, in the same method. Most of those were relaxed by a learned potential and then loosely by DFT, which in a few left the potential's cell as it was.", "In our tests the cohesive energies of 22 transition metals missed by 0.4 eV per atom on average, and a compound carries its elements' errors in proportion.", "The states at the Fermi level are averaged over about 0.1 eV.", "A label such as Ir1 counts that element's sites, in the structure's order.", "The formation energy is relative to double hcp La, fcc Ir, fcc Au and diamond Ge.", "Our list of phases has no other structure of this formula, so none was compared."], "structure": {"cell": {"a": 4.249, "c": 10.599}, "sites": [["La", "2g", 0, 0.5, 0.2525], ["Ir", "1a", 0, 0, 0], ["Ir", "1b", 0.5, 0.5, 0], ["Ir", "2g", 0, 0.5, 0.6478], ["Au", "1c", 0.5, 0.5, 0.5], ["Ge", "1d", 0, 0, 0.5], ["Ge", "2g", 0, 0.5, 0.8766]], "relaxed_in": "r²SCAN", "before_relaxation": {"source": "a calculated one from the Alexandria database", "space_group": "P-4m2", "cell": {"a": 4.255, "c": 10.778}, "sites": [["La", "2g", 0, 0.5, 0.2518], ["Ir", "1a", 0, 0, 0], ["Ir", "1b", 0.5, 0.5, 0], ["Ir", "2g", 0, 0.5, 0.6499], ["Au", "1c", 0.5, 0.5, 0.5], ["Ge", "1d", 0, 0, 0.5], ["Ge", "2g", 0, 0.5, 0.8766]]}}, "values": {"formation_energy_eV_per_atom": -0.723, "energy_above_hull_meV_per_atom": 81, "cohesive_energy_eV_per_atom": 5.87, "band_gap_eV": 0.0, "states_at_fermi_level_per_eV_per_atom": 0.48, "unenhanced_sommerfeld_coefficient_mJ_per_K2_per_mol_of_atoms": 1.14, "density_g_per_cm3": 12.68, "volume_Å3_per_atom": 19.14, "magnetic_order": "none", "formation_energy_with_spin_orbit_eV_per_atom": -0.713, "band_gap_with_spin_orbit_eV": 0.0, "states_at_fermi_level_with_spin_orbit_per_eV_per_atom": 0.5, "dimensions_of_bonding": 3, "is_polar": false, "nearest_neighbours_Å": {"Ir–Ge": 2.43, "Ir–Au": 2.64, "La–Ir": 3.19}, "neighbours": {"La": "8 Ir (4 at 3.19 and 4 at 3.42 Å), 6 Ge (4 at 3.30 and 2 at 3.38 Å) and 2 Au at 3.38 Å [1 more Ge at 3.98 Å]", "Ir1 and Ir2": "4 Ge at 2.49 Å, 4 Ir at 3.00 Å and 4 La at 3.42 Å", "Ir3": "3 Ge (1 at 2.43 and 2 at 2.64 Å), 2 Au at 2.64 Å and 4 La at 3.19 Å", "Au": "4 Ir at 2.64 Å, 4 Ge at 3.00 Å and 4 La at 3.38 Å [distorted cuboctahedron]", "Ge1": "4 Ir at 2.64 Å, 4 Au at 3.00 Å and 4 La at 3.38 Å [distorted cuboctahedron]", "Ge2": "5 Ir (1 at 2.43 and 4 at 2.49 Å) and 4 La at 3.30 Å"}, "shortest_distances_of_other_pairs_Å": {"Ge–Ge": 3.98}, "lowest_mixture_of_other_formulas": [{"formula": "LaIr2Ge2", "space_group": "P4/nmm", "share_of_atoms": 0.424, "formation_energy_eV_per_atom": -0.869, "structure_is_from": "the Materials Project"}, {"formula": "LaIr2Ge", "space_group": "I4_1/amd", "share_of_atoms": 0.229, "formation_energy_eV_per_atom": -0.871, "structure_is_by_analogy": true}, {"formula": "La5Ir19Ge12", "space_group": "P-62m", "share_of_atoms": 0.22, "formation_energy_eV_per_atom": -0.664, "structure_is_by_analogy": true}, {"formula": "La14Au51", "space_group": "P-6", "share_of_atoms": 0.128, "formation_energy_eV_per_atom": -0.712, "structure_is_from": "the Materials Project"}], "energy_above_that_mixture_meV_per_atom": 81}, "notes_on_the_results": {"notes": ["No lower state came from starting with parallel or opposed spins."]}, "run_times": {"relaxation_and_ground_state": ["The learned potential PET-MAD, first guess at the structure, which DFT may not use (10 atoms): 15 s on 4 vCPUs (Intel Xeon).", "Our DFT code, r²SCAN single point, 8 runs (10 atoms): from 8 s (196 k-points, light settings) to 42 s (196 k-points, spin-polarised, light settings) on 4 vCPUs (AMD EPYC), summing to 2.5 min.", "Our DFT code, r²SCAN single point, 4 runs (20 atoms, spin-polarised, light settings): from 20 s (98 k-points) to 34 s (108 k-points) on 16 vCPUs (AMD EPYC), summing to 1.8 min.", "Our DFT code, r²SCAN relaxation (10 atoms, 196 k-points, 5 steps): 36 s on 4 vCPUs (AMD EPYC).", "Our DFT code, r²SCAN single point with band energies (10 atoms, 256 k-points, bands at 115 k-points): 16 s on 16 vCPUs (AMD EPYC).", "Our DFT code, r²SCAN single point with density of states (10 atoms, 147 k-points, 1,176-point k-mesh for the density of states): 13 s on 16 vCPUs (AMD EPYC).", "Our DFT code, r²SCAN+SOC single point with density of states (10 atoms, 147 k-points, 1,176-point k-mesh for the density of states): 36 s on 16 vCPUs (AMD EPYC).", "Together these used 59 vCPU-minutes."]}}